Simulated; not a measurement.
{"formula": "Al2O3", "space_group": "R-3c", "property": "a dopant's or impurity's charge states, levels and formation energy", "of": {"defect": "In on Al's site"}, "series": ["Guests on Al's site in Al2O3 (R-3c)", "In on Al's site in different crystals"], "results": {"r²SCAN": {"method": {"name": "r²SCAN supercell at one k-point, searched from several starting structures in PBEsol, corrected for its size, and set against HSE06's band edges, with the energies of the states that are stable or nearly so from a larger supercell of 190 atoms", "program": "VASP 6.6.1 for the supercells and the alignment of the band edges, and our DFT code for the host's permittivities, gap in HSE06 and competing phases, with our own scripts for the search, the relaxations and the size correction", "known_error": "As it's run here, against 16 measured levels of s and p elements on a site (12 in Si or Ge), this method was 0.09 eV off on average, or 7% of the gap (34% at worst), where guessing mid-gap is 31% off. That passed our mark. It gave no value for 2 more. The tests of the method as it's run here weren't blind: the calculation, and our rules for which values count, were refined after results on those cases had been seen, though nothing was fitted to them. Formation energies were checked only for 8 interstitial 3d metals in Si, and were 0.43 eV (16%) from measured ones on average, and mostly too low.", "formation_energies": "They are VASP's, all lowered by 0.14 eV, which is our DFT code's difference from it on single points at a charge of 0, each with its own elements. That is because VASP's PAW files here are lighter."}, "values": {"host_band_gap_in_HSE06_eV": 8.11, "stable_charges": [0, -2], "further_charges_may_be_stable": true, "transition_levels": [{"charges": "0/-2", "above_valence_band_eV": 7.52, "below_conduction_band_eV": 0.59}], "formation_energy_with_fermi_level_at_valence_band_top_eV": {"0": 1.43, "-1": 8.95, "-2": 16.47}, "formation_energy_with_fermi_level_in_mid_gap_eV": 1.43, "growth_for_these_energies": {"favours_the_defect": "most", "chemical_potentials_from_elements_at_0_K_eV": {"In": -2.98, "Al": -6.62}, "in_equilibrium_with": ["solid In₂O₃ from the Materials Project"]}}, "bader_charges": {"method": "Bader's partition of r²SCAN's density in our DFT code, on VASP's structures and spins, in units of e. They are usually much smaller than formal charges.", "by_the_cell's_charge": {"0": {"guest": 1.99, "atom_that_it_replaces": 2.6, "nearest_neighbours": [{"element": "O", "count": 6, "mean_charge": -1.63, "in_the_perfect_crystal": -1.73}]}, "−2": {"guest": 0.86, "atom_that_it_replaces": 2.6, "nearest_neighbours": [{"element": "O", "count": 6, "mean_charge": -1.71, "in_the_perfect_crystal": -1.73}]}}}, "second_code": {"method": "Our DFT code repeated the stable states in r²SCAN as single points on VASP's structures and spins, with its own PAW files and its own energies of the elements. It then searched each for a lower electronic state, with the spin free and the atoms held. The structures, the band edges, any change in a larger supercell and any hydrogen-like estimate are taken from the first calculation, so those aren't checked. For a localised carrier only the closed shell at its structure was repeated, since its energy is taken from that.", "levels_above_valence_band": {"(0/−2)": {"VASP_eV": 7.52, "dft_eV": 7.52, "difference_as_percent_of_the_gap": 0.0}}, "formation_energy_from_the_elements_in_mid_gap": {"VASP_eV": 5.2, "dft_eV": 5.06, "difference_as_percent": -2.7}, "search_by_charge": {"0": "It found no state more than 0.05 eV lower.", "−2": "It found no state more than 0.05 eV lower."}}, "g0w0": {"method": "Our DFT code ran G₀W₀ from r²SCAN, without spin–orbit coupling, on the host's own cell, with a k-mesh of 3×3×3, and on the defect's closed shells, with the supercell's 80 sites and one k-point. A closed shell's quasiparticle gives the level with the atoms held, and our own code corrects that for the cell's size, taking its charge as a point. VASP's energy of the relaxation that follows is added where an electron leaves, and subtracted where one arrives. A level that takes several electrons at once is the mean of its steps. These levels weren't converged in the cell's size or checked against measurements, and a d or f level can depend strongly on the functional from which G₀W₀ starts.", "host's_gap_eV": 9.68, "levels": {"(0/−2)": {"r²SCAN's_level_as_percent_of_HSE06's_gap": 93, "G₀W₀'s_level_above_its_valence_band_eV": 8.32, "as_percent_of_its_gap": 86, "steps": [{"from_charge": 0, "to_charge": -1, "G₀W₀'s_level_with_the_atoms_held_eV": 9.86, "r²SCAN's_relaxation_energy_eV": 1.27, "change_in_a_larger_supercell_eV": -0.15}, {"from_charge": -2, "to_charge": -1, "G₀W₀'s_level_with_the_atoms_held_eV": 7.16, "r²SCAN's_relaxation_energy_eV": 1.33, "change_in_a_larger_supercell_eV": -0.28}]}}}}, "HSE06": {"method": {"name": "HSE06 supercell at one k-point, with the atoms relaxed from where r²SCAN left them after a search in PBEsol, and also from where the other hybrid did, and corrected for its size, with r²SCAN's changes of energy in a larger supercell of 190 atoms", "program": "Our DFT code, after the semilocal runs in VASP 6.6.1, with our own scripts for the search, the relaxations and the size correction", "known_error": "As it's run here, against 18 measured levels of s and p elements on a site (13 in Si or Ge), this method was 0.08 eV off on average, or 9% of the gap (36% at worst), and mostly too high, where guessing mid-gap is 32% off. That passed our mark. The tests of the method as it's run here weren't blind: the calculation, and our rules for which values count, were refined after results on those cases had been seen, though nothing was fitted to them."}, "values": {"host_band_gap_eV": 8.12, "stable_charges": null, "transition_levels": [{"charges": "+1/0", "above_valence_band_eV": null, "below_conduction_band_eV": null}, {"charges": "0/-2", "above_valence_band_eV": 7.42, "below_conduction_band_eV": 0.7}]}}, "DD-RSH-CAM": {"method": {"name": "DD-RSH-CAM supercell at one k-point, with the atoms relaxed from where r²SCAN left them after a search in PBEsol, and corrected for its size, with r²SCAN's changes of energy in a larger supercell of 190 atoms", "program": "Our DFT code, after the semilocal runs in VASP 6.6.1, with our own scripts for the search, the relaxations and the size correction", "known_error": "As it's run here, against 16 measured levels of s and p elements on a site (13 in Si or Ge), this method was 0.10 eV off on average, or 10% of the gap (42% at worst), and mostly too high, where guessing mid-gap is 31% off. That passed our mark. It gave no value for 2 more. The tests of the method as it's run here weren't blind: the calculation, and our rules for which values count, were refined after results on those cases had been seen, though nothing was fitted to them."}, "values": {"host_band_gap_eV": 9.99, "stable_charges": null, "transition_levels": [{"charges": "+1/0", "above_valence_band_eV": null, "below_conduction_band_eV": null}, {"charges": "0/-2", "above_valence_band_eV": 8.85, "below_conduction_band_eV": 1.14}]}}}, "agreement": "This defect has no settled list of stable charges in HSE06 or DD-RSH-CAM, so the functionals aren't compared on those, or on whether it has donor or acceptor levels. The one level that can be compared is (0/−2): r²SCAN, HSE06 and DD-RSH-CAM put it 93%, 91% and 89% of the way up their gaps, and differ by 4% of the gap. Levels that aren't settled in HSE06 and DD-RSH-CAM are left out of this comparison, and may differ more. These results aren't independent: the hybrids start from r²SCAN's structures and spins, or from each other's, and try no other charge, and r²SCAN takes HSE06's band edges.", "formation_energy_from_the_elements_in_mid_gap": {"about": "The guest comes from its element at 0 K, and any atom that it replaces returns to its own, so no compound limits their chemical potentials. The Fermi level is in the middle of HSE06's gap, and each method has its own lowest charge there. The elements have r²SCAN's structures and magnetic orders in each method, but for weak moments and moves worth under 0.05 eV, and any change that r²SCAN found in a larger supercell is added in each. Unless it's noted otherwise, the r²SCAN and rev-vdW-DF2 values are VASP's, shifted by our DFT code's difference from it on single points in r²SCAN. The HSE06 value comes from the same code and supercells as its levels, with no dispersion forces. The rev-vdW-DF2 value comes from single points in VASP on r²SCAN's structures and spins, at each charge within 0.5 eV of the lowest in r²SCAN. HSE06's and rev-vdW-DF2's formation energies haven't been checked against measurements.", "r²SCAN": {"program": "VASP, shifted towards our DFT code", "charge": 0, "energy_eV": 5.06}, "HSE06": {"program": "our DFT code", "charge": 0, "energy_eV": 5.17, "by_charge_with_fermi_level_at_valence_band_top_eV": {"0": 5.17, "−2": 20.01}}, "rev-vdW-DF2": {"program": "VASP, shifted towards our DFT code", "charge": 0, "energy_eV": 5.36}, "agreement": {"on_the_sign": "they agree", "spread_eV": 0.3, "spread_as_percent_of_the_mean_size": 6}}, "explaining_quantities": {"about": "These are for the first supercell, and the charges that came out stable, except those whose energy is only an estimate. Each functional relaxes from the last one's structure, and stops once it's predicted to gain under 8 meV more (16 in r²SCAN, after its first step), so distances may be a few hundredths of an Å off its own minimum, or still the last one's. One k-point can split bonds that should be equal, by as much as 6% for a soft centre in a narrow gap, and so a splitting of that size doesn't show a real distortion. A guest's move off its site may be false too. Orbitals are Kohn–Sham ones at the supercell's one k-point, which misses the band edges, and count from that functional's own valence-band top with no correction for the cell's charge, so they aren't transition levels. The nearest atoms needn't all be bonded.", "host_band_edges_on_r²SCAN's_structure_with_the_mean_potentials_aligned": {"r²SCAN": {"valence_band_top_eV": 0.0, "conduction_band_bottom_eV": 7.15}, "HSE06": {"valence_band_top_eV": -0.88, "conduction_band_bottom_eV": 7.23}}, "host_static_permittivity_in_r²SCAN_principal_values": [9.4, 9.4, 11.4], "r²SCAN": {"moments_and_shares": "within VASP's atomic spheres", "nearest_atoms_of_the_replaced_atom_Å": {"O": [1.86, 1.86, 1.86, 1.97, 1.97, 1.97]}, "by_charge": {"+1": {"is_settled": false, "nearest_atoms_Å": {"O": [1.98, 2.0, 2.0, 2.15, 2.18, 2.36]}, "guest_off_its_site_Å": 0.2, "largest_move_of_a_host_atom_Å": 0.26, "percent_of_the_trapped_carrier_on_the_guest": 4}, "0": {"nearest_atoms_Å": {"O": [2.01, 2.01, 2.01, 2.18, 2.18, 2.18]}, "guest_off_its_site_Å": 0.16, "largest_move_of_a_host_atom_Å": 0.23, "the_cell's_moment_μB": 0, "highest_filled_orbital": {"eV": 0.13, "percent_on_the_guest": 5}, "lowest_empty_orbital": {"eV": 7.26, "percent_on_the_guest": 38}}, "-2": {"nearest_atoms_Å": {"O": [2.16, 2.16, 2.17, 2.52, 2.52, 2.52]}, "guest_off_its_site_Å": 0.56, "largest_move_of_a_host_atom_Å": 0.49, "the_cell's_moment_μB": 0, "highest_filled_orbital": {"eV": 5.86, "percent_on_the_guest": 47}, "lowest_empty_orbital": {"eV": 8.25, "percent_on_the_guest": 9}}}}, "HSE06": {"moments_and_shares": "Hirshfeld's and Voronoi's, in our DFT code", "nearest_atoms_of_the_replaced_atom_Å": {"O": [1.86, 1.86, 1.86, 1.97, 1.97, 1.97]}, "by_charge": {"+1": {"is_settled": false, "nearest_atoms_Å": {"O": [2.0, 2.01, 2.07, 2.16, 2.17, 2.2]}, "guest_off_its_site_Å": 0.16, "largest_move_of_a_host_atom_Å": 0.32, "the_cell's_moment_μB": 1, "moment_on_the_guest_μB": 0.01, "highest_filled_orbital": {"eV": -0.03, "percent_on_the_guest": 3}, "lowest_empty_orbital": {"eV": 1.44, "percent_on_the_guest": 1}}, "0": {"is_settled": false, "nearest_atoms_Å": {"O": [2.0, 2.0, 2.0, 2.17, 2.18, 2.18]}, "guest_off_its_site_Å": 0.15, "largest_move_of_a_host_atom_Å": 0.21, "the_cell's_moment_μB": 0, "highest_filled_orbital": {"eV": 0.09, "percent_on_the_guest": 3}, "lowest_empty_orbital": {"eV": 8.47, "percent_on_the_guest": 23}}, "-2": {"is_settled": false, "nearest_atoms_Å": {"O": [2.17, 2.18, 2.18, 2.52, 2.52, 2.52]}, "guest_off_its_site_Å": 0.56, "largest_move_of_a_host_atom_Å": 0.51, "the_cell's_moment_μB": 0, "highest_filled_orbital": {"eV": 6.16, "percent_on_the_guest": 40}, "lowest_empty_orbital": {"eV": 9.22, "percent_on_the_guest": 6}}}}, "DD-RSH-CAM": {"moments_and_shares": "Hirshfeld's and Voronoi's, in our DFT code", "nearest_atoms_of_the_replaced_atom_Å": {"O": [1.86, 1.86, 1.86, 1.97, 1.97, 1.97]}, "by_charge": {"+2": {"is_settled": false, "nearest_atoms_Å": {"O": [1.92, 2.01, 2.03, 2.08, 2.26, 2.26]}, "guest_off_its_site_Å": 0.33, "largest_move_of_a_host_atom_Å": 0.92, "the_cell's_moment_μB": 0, "highest_filled_orbital": {"eV": -0.19, "percent_on_the_guest": 0}, "lowest_empty_orbital": {"eV": 7.89, "percent_on_the_guest": 4}}, "+1": {"is_settled": false, "nearest_atoms_Å": {"O": [2.0, 2.01, 2.07, 2.16, 2.17, 2.19]}, "guest_off_its_site_Å": 0.16, "largest_move_of_a_host_atom_Å": 0.32, "the_cell's_moment_μB": 1, "moment_on_the_guest_μB": 0.0, "highest_filled_orbital": {"eV": -0.04, "percent_on_the_guest": 2}, "lowest_empty_orbital": {"eV": 4.45, "percent_on_the_guest": 1}}, "0": {"is_settled": false, "nearest_atoms_Å": {"O": [2.01, 2.01, 2.01, 2.17, 2.17, 2.17]}, "guest_off_its_site_Å": 0.14, "largest_move_of_a_host_atom_Å": 0.21, "the_cell's_moment_μB": 0, "highest_filled_orbital": {"eV": 0.07, "percent_on_the_guest": 3}, "lowest_empty_orbital": {"eV": 10.52, "percent_on_the_guest": 20}}, "-2": {"is_settled": false, "nearest_atoms_Å": {"O": [2.17, 2.18, 2.18, 2.51, 2.52, 2.52]}, "guest_off_its_site_Å": 0.54, "largest_move_of_a_host_atom_Å": 0.5, "the_cell's_moment_μB": 0, "highest_filled_orbital": {"eV": 6.84, "percent_on_the_guest": 41}, "lowest_empty_orbital": {"eV": 11.19, "percent_on_the_guest": 5}}}}}, "structure": {"host": {"relaxed_in": "r²SCAN", "relaxed_by": "our DFT code", "cell": {"a": 4.759, "c": 12.996}, "sites": [["Al", "12c", 0, 0, 0.1481], ["O", "18e", 0.3064, 0, 0.25]], "starting_structure": "a measured one from the Crystallography Open Database"}, "defect_in_r²SCAN": {"supercell_vectors_Å": [[-4.759, -8.244, 0.0], [-9.519, 0.0, 0.0], [-4.759, -2.748, -8.664]], "the_16_nearest_atoms_from_the_guest_by_charge_Å": {"+1, not settled": [["O", -1.85, 0.1, -0.7], ["O", 1.1, 1.53, -0.67], ["O", 0.91, -1.66, -0.65], ["O", -0.73, 1.26, 1.59], ["O", -0.63, -1.34, 1.6], ["O", 1.68, 0.04, 1.65], ["Al", -2.39, 1.38, 0.69], ["Al", 0.0, -0.04, 2.89], ["Al", 0.08, -2.82, 0.7], ["Al", 2.53, 1.46, 0.63], ["O", -1.59, 2.6, -0.64], ["O", -1.38, -2.73, -0.64], ["Al", 0.05, 2.78, -1.52], ["Al", -2.38, -1.43, -1.53], ["O", -0.67, 1.45, -2.78], ["O", 3.15, 0.1, -0.63]], "0": [["O", 1.03, 1.56, -0.73], ["O", 0.84, -1.68, -0.73], ["O", -1.87, 0.12, -0.73], ["O", 1.53, 0.05, 1.56], ["O", -0.8, 1.3, 1.56], ["O", -0.73, -1.35, 1.56], ["Al", 0.0, 0.0, 2.8], ["Al", 0.01, -2.8, 0.66], ["Al", -2.43, 1.39, 0.66], ["Al", 2.42, 1.41, 0.66], ["O", -1.45, -2.74, -0.68], ["O", 3.09, 0.11, -0.68], ["O", -1.65, 2.62, -0.68], ["Al", -2.42, -1.41, -1.56], ["Al", 2.43, -1.39, -1.56], ["Al", -0.01, 2.8, -1.56]], "-2": [["O", 1.16, 1.8, -0.28], ["O", -2.14, 0.1, -0.28], ["O", 0.98, -1.91, -0.28], ["O", -0.82, 1.32, 1.98], ["O", -0.74, -1.37, 1.98], ["O", 1.56, 0.05, 1.98], ["Al", 2.38, 1.39, 1.06], ["Al", -2.39, 1.36, 1.06], ["Al", 0.02, -2.76, 1.06], ["O", 1.69, -0.11, -2.45], ["O", -0.76, 1.51, -2.45], ["O", -0.94, -1.41, -2.45], ["Al", -0.01, 2.8, -1.14], ["Al", 2.43, -1.4, -1.14], ["Al", -2.43, -1.41, -1.14], ["Al", 0.0, 0.0, 3.06]]}}}, "notes": {"on all the methods": ["Charges from +2 to −2 were calculated, in a supercell of 80 atoms whose images lie 9.5 Å apart. There, at one mean-value k-point, away from Γ, VASP relaxed 40 defect structures with PBEsol, and then, with r²SCAN, the best at each charge that the defect held. A relaxation stops, often at its first step in the second functional, once it is predicted to gain under 4 meV more in the first or 8 meV in the second (16 after its first step), and that gain is counted. One that runs out of steps may have up to 50 meV left. The size correction (after Kumagai and Oba) uses a static permittivity of 9.4 to 11.4 by axis. Of the structures in PBEsol, 12 began from random distortions, at charges of 0, −1 and −2. Where PBEsol left other forms near the best there, the lowest few were relaxed in r²SCAN too. Last, two in PBEsol began from the best structure of a nearby charge. That stage found no clearly lower state that is counted.", "An electron that might trap itself beside it wasn't sought.", "Only the nearest neighbours are listed, so longer bonds may be left out.", "Every value leaves out spin–orbit coupling, which in r²SCAN hardly changes the host's gap.", "The host was relaxed with its symmetry kept. On a coarser k-mesh that both codes took, VASP's gap with the supercell's PAW files differs from our DFT code's in HSE06 by −0.025 eV (−0.3%), and in DD-RSH-CAM by −0.117 eV (−1.2%). The conduction-band bottom is set by our DFT code's gap, so depths below it from VASP's cells would change by as much against VASP's own.", "DD-RSH-CAM's share of exact exchange comes from the electronic permittivity in r²SCAN, and wasn't made self-consistent. Fitted to the screening in the random-phase approximation on r²SCAN's bands, its inverse range is 1.56 Å⁻¹.", "The search can still miss a lower structure. In 91 settled defects of a random sample, twelve further random starting structures at each charge that they held lowered the least energy at some Fermi level by over 0.1 eV in 11, in r²SCAN's first supercell. The median of those falls was 0.4 eV (17% of the gap), and the largest 1.9 eV. Counting unstable charges too, 27 of 424 states fell by over 0.1 eV. This record's values include no such further random structures.", "To scale any error here, 0.1 eV is 1.2% of this crystal's gap in HSE06. The tests and other runs of ours that the methods' notes cite mostly used earlier builds of the programs."], "on r²SCAN": ["Aligned by the mean electrostatic potential, HSE06's valence-band top lies 0.88 eV below r²SCAN's, and its conduction-band bottom 0.07 eV above r²SCAN's, whose gap is 7.15 eV with the supercell's settings. Unless it is said below, a deep level stays put while those edges move, so its depth changes by that edge's shift.", "With r²SCAN, VASP also relaxed the states that are stable or nearly so in a larger supercell, of 190 atoms whose images lie 12.7 Å apart, and corrected them likewise. That changed their energies by −0.04 eV at +1 with the hole trapped, −0.05 eV at 0, −0.20 eV at −1 and −0.49 eV at −2. The results include those changes, while the structures and the relaxation that follows a capture are the first cell's. Any other charge takes the change of the nearest one that was repeated without a trapped carrier. Counting from the valence-band top, the first cell alone gave (+1/0) at 0.94 eV; (0/−1) at 7.67 eV; (−1/−2) at 7.80 eV. Not all of that is settled. A still larger cell might move (0/−2) by up to as much again, either way.", "The level (0/−2) takes more than one electron at once, but there the charge −1 lies 0.00 eV higher, so near that a negative U isn't shown.", "At a charge of 0, it has 6 O at 2.01 to 2.18 Å, where Al had 6 O at 1.86 to 1.97 Å. At a charge of −2, it has 6 O at 2.16 to 2.52 Å, where Al had 6 O at 1.86 to 1.97 Å, and lies 0.6 Å off the site. At a charge of +1 the defect has the localised hole. 65% of its orbital is on one O, with 11% on another O nearby. The first O's 3 bonds to Al, of 1.83 to 1.97 Å, lengthen by between 0.05 and 0.12 Å, and its bond to In, of 2.18 Å, lengthens by 0.18 Å.", "The following capture's numbers are only for information, and aren't settled, since the energy of one of its two charges isn't. At a charge of +1 the defect can capture an electron from the conduction-band bottom, which frees 7.19 eV. The atoms then move, by 1.4 amu^½ Å in mass-weighted distance, and give 1.23 eV to phonons, so the emission peaks at 5.96 eV. Of that relaxation, 0.46 eV is the correction for the cell's size, mostly for the ions' polarisation beyond it. The motion and its forces are only those within the cell. By the forces that set off that motion, the phonons' mean energy is 75 meV, and so the Huang–Rhys factor is 16. That makes the band 0.72 eV wide at half its height in the cold, and 0.76 eV at 300 K. The two states' parabolas cross 7.2 eV up, which is the classical barrier to capture without light. Any error in HSE06's gap passes into these energies.", "A hole traps itself beside it by 0.92 eV, and in the perfect crystal by 0.80 eV, so the defect hardly binds it, and the energy and levels at a charge of +1 aren't counted.", "These numbers aren't settled, and are only for information. With the Fermi level at the valence-band top, the formation energy came out at 1.99 eV at a charge of +2 and 0.51 eV at +1. A localised carrier's energy is from an orbital of the distorted cell without it, and moves with its band edge from r²SCAN to HSE06. Counted from the valence-band top, the runs put the level (+1/0) at 0.92 eV.", "O₂ is taken as no richer than at 1000 K and 1 bar, and all else is at 0 K.", "HSE06 often makes so wide a gap too narrow, by a few tenths of an eV or, in the widest, by over 2 eV, so levels may lie further from one edge or both than is given, and one just inside the true gap may be missed. The edges' error also passes into the formation energies of charged states, and of those with a shallow or localised carrier.", "The chemical potentials rest on energies at 0 K in r²SCAN, by our DFT code, of the elements, the host and any competing phases, each relaxed within its symmetry and searched for lower magnetic states in small cells. Those phases were picked from lists of known and predicted crystals by earlier calculations and learned potentials' estimates, so one may have been missed. Unmeasured cells that seem to be only the host with a little of the guest weren't counted.", "The formation energy depends only on the difference between the two chemical potentials, and other pairs may give the same."], "on HSE06": ["Our DFT code then relaxed the perfect cell and seven of the defect's structures in HSE06, on the same lattice. The perfect cell's atoms hardly moved. The valence-band top and the gap of 8.12 eV are HSE06's by our DFT code for the crystal's own cell, whose atoms were relaxed likewise, but on a k-mesh and with its symmetry kept. That widened the gap by 0.01 eV.", "The study in r²SCAN has these doubts. A hole traps itself beside it by 0.92 eV, and in the perfect crystal by 0.80 eV, so the defect hardly binds it, and the energy and levels at a charge of +1 aren't counted. The hybrid started only from its structures and what those became in the other hybrid, so a level beside a charge of +1 isn't settled here either.", "At each structure's end our DFT code searched for a lower electronic state, with the net spin free. The atoms were held in that search, so it can miss a state that is lower only once they have moved. For the states that count it found none more than 0.03 eV lower.", "At a charge of +1 the defect was also relaxed from the structure and spin that it has in DD-RSH-CAM, which gave the state that counts, whose gain on relaxing is from there.", "With r²SCAN, VASP also relaxed the states that are stable or nearly so in a larger supercell, of 190 atoms whose images lie 12.7 Å apart, and corrected them likewise. That changed their energies by −0.04 eV at +1, −0.05 eV at 0, −0.20 eV at −1 and −0.49 eV at −2. HSE06 wasn't run in that cell, and its energies at those charges are given the same changes. A still larger cell might move a level by up to as much again, either way. Any other charge takes the change of the nearest one that was repeated without a trapped carrier. Where its own hole is spread and not trapped, that state takes the change of the one without it.", "As the Fermi level rises through the gap, the defect's charge seems to go from +1 to 0, then −2. (+1/0) isn't settled, and came out 0.25 eV above the valence-band top and 7.87 eV below the conduction-band bottom. (0/−2) lies 7.42 eV above the valence-band top and 0.70 eV below the conduction-band bottom. It takes more than one electron at once, but there the charge −1 lies 0.05 eV higher, so near that a negative U isn't shown.", "Counting from the valence-band top, the study from r²SCAN's energies, in HSE06's gap of 8.11 eV on r²SCAN's structure, has (+1/0) at 0.92 eV; (0/−2) at 7.52 eV. That study's energy at a charge of +1 isn't plain r²SCAN's, whose self-interaction tends to spread a carrier. The trapped hole's energy is taken from its orbital, as calculated in the same structure without that carrier. Not all of that study's levels are settled.", "At a charge of 0, it has 6 O at 2.00 to 2.18 Å, where Al had 6 O at 1.86 to 1.97 Å. At a charge of +1, with one unpaired electron and 60% of the atoms' spin on one O, it has 6 O at 2.00 to 2.20 Å, where Al had 6 O at 1.86 to 1.97 Å. At a charge of −2, it has 6 O at 2.17 to 2.52 Å, where Al had 6 O at 1.86 to 1.97 Å, and lies 0.6 Å off the site.", "At a charge of +2 it can rearrange, but the best such structure that was found misses being stable by 0.77 eV where it comes nearest: it has 6 O at 1.93 to 2.27 Å, where Al had 6 O at 1.86 to 1.97 Å, and lies 0.3 Å off the site, and one O atom has moved 0.9 Å off its site, and two O have formed a bond of 1.49 Å.", "The defect's own relaxation in HSE06 gained 0.05 eV at +2, 0.04 eV at +1, 0.00 eV at 0, 0.01 eV at −1 and 0.00 eV at −2. With self-interaction taken out, the study in r²SCAN traps a hole 0.92 eV from the valence-band top, at a charge of +1. Methods can differ by half an eV or more on such a carrier, even on one structure.", "The following capture's numbers are only for information, and aren't settled, since one of its two states isn't counted as stable. At a charge of −2 the defect can capture a hole from the valence-band top, which frees 7.37 eV. The atoms then move, by 2.4 amu^½ Å in mass-weighted distance, and give 1.40 eV to phonons, so the emission peaks at 5.97 eV. Of that relaxation, 0.48 eV is the correction for the cell's size, mostly for the ions' polarisation beyond it. The motion and its forces are only those within the cell. By the forces that set off that motion, the phonons' mean energy is 78 meV, and so the Huang–Rhys factor is 18. That makes the band 0.77 eV wide at half its height in the cold, and 0.81 eV at 300 K. The two states' parabolas cross 6.4 eV up, which is the classical barrier to capture without light. Any error in HSE06's gap passes into these energies. This capture is at the level (−1/−2), 7.37 eV above the valence-band top and 0.75 eV below the conduction-band bottom. That isn't among the levels above, since the state at a charge of −1 misses being stable by 0.05 eV where it comes nearest. In that state, with one unpaired electron and 40% of the atoms' spin on one In, it has 6 O at 2.09 to 2.34 Å, where Al had 6 O at 1.86 to 1.97 Å, and lies 0.4 Å off the site.", "HSE06 often makes so wide a gap too narrow, by a few tenths of an eV or, in the widest, by over 2 eV, so levels may lie further from one edge or both than is given, and one just inside the true gap may be missed.", "The search can miss holes that are trapped on separate anions, and the hybrid was given a further start for them only where its notes say so, on one choice of atoms. So a state with several holes may lie lower than any here, by some tenths of an eV or more, which would move or add levels on the valence band's side."], "on DD-RSH-CAM": ["Our DFT code then relaxed the perfect cell and six of the defect's structures in DD-RSH-CAM, on the same lattice. The perfect cell's atoms hardly moved. The valence-band top and the gap of 9.99 eV are DD-RSH-CAM's by our DFT code for the crystal's own cell, whose atoms were relaxed likewise, but on a k-mesh and with its symmetry kept. That widened the gap by 0.01 eV. DD-RSH-CAM's share of exact exchange falls from 100% at short range to 32% at long range, which is the inverse of the crystal's electronic permittivity, and is half way between at 0.3 Å.", "The study in r²SCAN has these doubts. A hole traps itself beside it by 0.92 eV, and in the perfect crystal by 0.80 eV, so the defect hardly binds it, and the energy and levels at a charge of +1 aren't counted. The hybrid started only from its structures, so a level beside a charge of +1 isn't settled here either.", "At a charge of +2, some of the holes are in a bond between the host's own O atoms. In DD-RSH-CAM the lowest such bond that we found in the perfect crystal, calculated likewise, has its own level (+2/0) 1.26 eV above the valence-band top. The defect's state in DD-RSH-CAM lies 0.59 eV higher than it would with such holes in such bonds far away (by that bond's energy in the first supercell), so they are taken as the host's, and that method counts no charge from +2 up. Whether a charge more positive than +1 is stable isn't known.", "At each structure's end our DFT code searched for a lower electronic state, with the net spin free. The atoms were held in that search, so it can miss a state that is lower only once they have moved. For the states that count it found none more than 0.03 eV lower.", "With r²SCAN, VASP also relaxed the states that are stable or nearly so in a larger supercell, of 190 atoms whose images lie 12.7 Å apart, and corrected them likewise. That changed their energies by −0.04 eV at +1, −0.05 eV at 0, −0.20 eV at −1 and −0.49 eV at −2. DD-RSH-CAM wasn't run in that cell, and its energies at those charges are given the same changes. A still larger cell might move a level by up to as much again, either way. Any other charge takes the change of the nearest one that was repeated without a trapped carrier. Where its own hole is spread and not trapped, that state takes the change of the one without it.", "As the Fermi level rises through the gap, the defect's charge seems to go from +2 to +1, then 0, then −2. (+2/+1) isn't settled, and came out 0.37 eV above the valence-band top and 9.62 eV below the conduction-band bottom. (+1/0) isn't settled, and came out 1.63 eV above the valence-band top and 8.36 eV below the conduction-band bottom. (0/−2) lies 8.85 eV above the valence-band top and 1.14 eV below the conduction-band bottom. It takes more than one electron at once, but there the charge −1 lies 0.05 eV higher, so near that a negative U isn't shown.", "Counting from the valence-band top, the study from r²SCAN's energies, in HSE06's gap of 8.1 eV, has (+1/0) at 0.92 eV; (0/−2) at 7.52 eV. That puts (+1/0) 7.19 eV and (0/−2) 0.59 eV below HSE06's conduction-band bottom. That study's energy at a charge of +1 isn't plain r²SCAN's, whose self-interaction tends to spread a carrier. The trapped hole's energy is taken from its orbital, as calculated in the same structure without that carrier. Not all of that study's levels are settled.", "At a charge of 0, it has 6 O at 2.01 to 2.17 Å, where Al had 6 O at 1.86 to 1.97 Å. At a charge of +1, with one unpaired electron and 78% of the atoms' spin on one O, it has 6 O at 2.00 to 2.19 Å, where Al had 6 O at 1.86 to 1.97 Å. At a charge of +2, it has 6 O at 1.92 to 2.26 Å, where Al had 6 O at 1.86 to 1.97 Å, and lies 0.3 Å off the site, and one O atom has moved 0.9 Å off its site, and two O have formed a bond of 1.46 Å. At a charge of −2, it has 6 O at 2.17 to 2.52 Å, where Al had 6 O at 1.86 to 1.97 Å, and lies 0.5 Å off the site.", "The defect's own relaxation in DD-RSH-CAM gained 0.13 eV at +2, 0.78 eV at +1, 0.01 eV at 0, 0.01 eV at −1 and 0.02 eV at −2. With self-interaction taken out, the study in r²SCAN traps a hole 0.92 eV from the valence-band top, at a charge of +1. Methods can differ by half an eV or more on such a carrier, even on one structure.", "The following capture's numbers are only for information, and aren't settled, since its level isn't. At a charge of +1 the defect can capture an electron from the conduction-band bottom, which frees 8.36 eV. The atoms then move, by 2.0 amu^½ Å in mass-weighted distance, and give 1.81 eV to phonons, so the emission peaks at 6.55 eV. Of that relaxation, 0.42 eV is the correction for the cell's size, mostly for the ions' polarisation beyond it. The motion and its forces are only those within the cell. By the forces that set off that motion, the phonons' mean energy is 74 meV, and so the Huang–Rhys factor is 25. That makes the band 0.86 eV wide at half its height in the cold, and 0.91 eV at 300 K. The two states' parabolas cross 5.9 eV up, which is the classical barrier to capture without light. Any error in DD-RSH-CAM's gap passes into these energies.", "In our tests on oxides of Zn, Cd or main-group metals, DD-RSH-CAM's gap was usually wider than the measured one, in nine of them by 0.7 eV on average. So this gap may be too wide, and levels may lie nearer one edge or both than is given.", "The search can miss holes that are trapped on separate anions, and the hybrid was given a further start for them only where its notes say so, on one choice of atoms. So a state with several holes may lie lower than any here, by some tenths of an eV or more, which would move or add levels on the valence band's side.", "This In has no valence electron left to give once the defect's charge is 0, so at +2 the further holes are on the host's atoms."]}, "run_times": ["HSE06 single point, with a search for lower states, in our DFT code (80 atoms): 145 s on 8 vCPUs (AMD EPYC).", "HSE06 relaxation, with a search for lower states, in our DFT code, 7 runs (80 atoms): 60 to 869 s each on 8 vCPUs (AMD EPYC, Intel Xeon).", "HSE06 band edges of the host in our DFT code (10 atoms): 10 s on 16 vCPUs (AMD EPYC).", "HSE06 relaxation of the host's own cell in our DFT code (10 atoms): 27 s on 8 vCPUs (Intel Xeon).", "HSE06 band edges of the host in our DFT code (10 atoms): 23 s on 8 vCPUs (AMD EPYC).", "DD-RSH-CAM single point, with a search for lower states, in our DFT code (80 atoms): 190 s on 8 vCPUs (AMD EPYC).", "DD-RSH-CAM relaxation, with a search for lower states, in our DFT code, 7 runs (80 atoms): 142 to 1,805 s each on 8 vCPUs (AMD EPYC, Intel Xeon).", "DD-RSH-CAM band edges of the host in our DFT code (10 atoms): 16 s on 16 vCPUs (AMD EPYC).", "DD-RSH-CAM relaxation of the host's own cell in our DFT code (10 atoms): 128 s on 8 vCPUs (Intel Xeon).", "DD-RSH-CAM band edges of the host in our DFT code (10 atoms): 110 s on 8 vCPUs (Intel Xeon).", "HSE06 relaxation, with a search for lower states, in our DFT code (80 atoms): 25 s on one H200.", "HSE06 single point, with a search for lower states, in our DFT code (80 atoms): 18 s on one H200.", "DD-RSH-CAM single point, with a search for lower states, in our DFT code (80 atoms): 11 s on one H200.", "HSE06 single point of a reference in our DFT code, 2 runs (1 atoms): 11 to 26 s each on 8 vCPUs (AMD EPYC).", "r²SCAN single point, with a search for lower states, in our DFT code, 4 runs (80 atoms): 32 to 42 s each on 8 vCPUs (AMD EPYC, Intel Xeon).", "r²SCAN single point of a reference in our DFT code, 2 runs (1 atoms): 3 to 4 s each on 8 vCPUs (AMD EPYC).", "G₀W₀ of the host in our DFT code (10 atoms): 29 s on 16 vCPUs (Intel Xeon).", "G₀W₀ of a doped supercell in our DFT code, 2 runs (80 atoms): 124 to 126 s each on 16 vCPUs (AMD EPYC)."]}